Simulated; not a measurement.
{"formula": "PdH2I4", "space_group": "P-1", "property": "spin–orbit splittings at the band edges", "method": {"name": "r²SCAN with spin–orbit coupling", "program": "dft", "known_error": "In our tests on 11 semiconductors with no atom heavier than tellurium, r²SCAN's split-off energies were typically 5% under the measured ones (in Carrier and Wei, arXiv:cond-mat/0403409), while its gaps are usually too narrow, and its spin splittings have had only one test against measurement (Sakano et al., arXiv:1205.3005)."}, "notes": ["The bands, and so the gap, were made self-consistent with spin–orbit coupling, with no atom moved.", "The crystal has an inversion, which with time reversal keeps every level twofold, so no band's spins are split.", "Coordinates of k are in the reciprocal axes of the conventional cell."], "caution": "The crystal's structure or ground state is in some doubt; see the notes after the results.", "values": {"r²SCAN_gap_without_the_coupling_eV": 0.84, "r²SCAN_gap_with_the_coupling_eV": 0.84, "valence_top_at": "zone-boundary point k = (0, 0, 0.5)", "conduction_bottom_at": "near k = (0.24, −0.61, 0.42)", "valence_spin_splitting_meV": 0, "valence_spin_splitting_coefficient_α_eV_Å": 0, "conduction_spin_splitting_meV": 0, "conduction_spin_splitting_coefficient_α_eV_Å": 0}, "structure": {"cell": {"a": 3.947, "b": 4.528, "c": 13.68, "alpha": 95.37, "beta": 95.48, "gamma": 118.22}, "sites": [["Pd", "1a", 0, 0, 0], ["H", "2i", 0.416, 0.8766, 0.3013], ["I", "2i", 0.5181, 0.6559, 0.3738], ["I", "2i", 0.3368, 0.7723, 0.8793]], "relaxed_in": "r²SCAN+rVV10", "starting_structure": "a calculated one from the Alexandria database"}, "ground_state": {"method": "r²SCAN+rVV10", "program": "dft", "energy_above_hull_meV_per_atom": 60, "magnetic_order": "none"}, "notes_on_the_results": {"notes": ["Without the coupling, neither edge is a threefold level that lies clear of the other bands, so no split-off energy is given.", "The remaining notes are on the crystal's structure and ground state.", "The crystal's relaxation moved far from the starting structure.", "In our tests on compounds of Rh, Ir, Pd, Pt or Au with oxygen or a halogen, so narrow a gap in r²SCAN+rVV10 was typically 45 to 65% narrower than HSE06's, which may itself be too wide."]}, "run_times": {"this_property": ["r²SCAN single point (7 atoms, 50 k-points): 8 s on 4 vCPUs (Intel Xeon).", "r²SCAN single point (7 atoms, 224 k-points): 10 s on 16 vCPUs (Intel Xeon).", "r²SCAN single point with band energies (7 atoms, 112 k-points, bands at 293 k-points): 12 s on 16 vCPUs (Intel Xeon).", "r²SCAN single point with band energies, 2 runs (7 atoms, 112 k-points): 15 s (bands at 30 k-points) and 20 s (bands at 74 k-points) on 4 vCPUs (Intel Xeon).", "r²SCAN+SOC single point with band energies (7 atoms, 72 k-points, with a search for the band edges over many further k-points): 20 s on 16 vCPUs (Intel Xeon).", "Together these used 14 vCPU-minutes."]}}